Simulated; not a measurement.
{"film": "amorphous Al₂SiO₅", "guest": "Sb", "method": "Plane-wave PAW DFT in our DFT code, at Γ, in fixed periodic cells with one added atom of the guest. Many starts were proposed by a learned potential, and r²SCAN found every structure here, with a cutoff of 330 eV, coarse grids and a held total spin. Energies are single points at those structures, with a free spin and the program's search for lower electronic states, in r²SCAN, r²SCAN+rVV10 and PBEsol at 570 eV, and in HSE06 and DD-PBE0 at 510 eV. (The cutoffs are smooth, and the program's warnings quote their upper ends, 10% higher.) Another method may prefer another site, spin or path than r²SCAN's. DD-PBE0 is PBE0 with 1/ε∞ of exact exchange, here 0.39. A full shell with a wide gap was tested for a magnetic state only in r²SCAN. There is no spin–orbit coupling, and no thermal or zero-point term. A cell's highest filled and lowest empty Kohn–Sham levels are given where they lie at the guest, shifted for its images, which can put them outside the gap.", "cells": "The film is modelled by 6 periodic cells, with no surface, which were chosen from 8 for a low energy, a wide gap and few dangling bonds. First the learned potential PET-MAD-S 1.6 quenched them from the melt at a median rate of about 70 K/ps, with springs to keep hot anions from pairing. r²SCAN, in an earlier build of our DFT code, then aged each by keeping whichever of over 100 local disturbances lowered it, and r²SCAN+rVV10 relaxed it to zero stress. This record uses 2 of them.", "check_against_measurements": "We found no measured energy of solution or charge level to check these against. Ten ions' bonds in silica, two silicate glasses and As₂Se₃ were a mean of 3.7% from those in X-ray absorption, and mostly too long, which missed our mark of 3%. The measured ions have compensating charges nearby, which these lack, and six are in a glass of another composition.", "known_errors": "Cells scatter by a median 0.14 eV, and in 10 trials another seed's first search moved the stablest energy by a mean of 0.15 eV (each about 6% of a typical one), and at worst by 0.65 eV. In cells four times as large, 9 energies at charge +1 moved by a mean of 0.02 eV (about 1%), 16 at +2 by 0.10 eV (2%), and 10 at higher charges by 0.25 eV (5%), and at worst by 0.53 eV. About a tenth of charged sites have a potential that is centred away from the guest, and can be further off. VASP's r²SCAN, at the same structures, differed from 21 energies of solution by a mean of 0.04 eV (1.5%). A search twice as hard found a site over 0.1 eV lower for 16 of 81 charges, and ended that much higher for 3. Real films have rarer and deeper sites, and other defects, than a few small cells do, and their density may differ.", "film_alone": {"atoms_in_a_cell": {"Al": 28, "O": 70, "Si": 14}, "density_g_per_cm3": 2.85, "r²SCAN_permittivity_at_Γ_as_a_median_of_three_cells": {"static": 6.53, "optical": 2.55}, "gap_at_Γ_eV": {"r²SCAN": 4.64, "r²SCAN+rVV10": 4.55, "PBEsol": 3.92, "HSE06": 5.75, "DD-PBE0": 7.94}}, "definitions": "An energy of solution is that of moving one atom from its own crystal (rhombohedral Sb, relaxed in each semilocal method on a dense mesh), or from the vacuum, to the lowest site found in a cell. Any electrons go to or from the middle of that method's gap. A real contact sets another Fermi level, and each eV higher adds the charge × 1 eV, so a negative energy needn't mean that the metal dissolves. A charge is the whole cell's, and needn't be the guest's oxidation state. Its images are corrected by Kumagai and Oba's scheme. Charges from −1 to +3 were tried. A learned potential relaxed over 100 starts in a cell, in its voids and its bonds, and at each charge r²SCAN relaxed the lowest few and some others. In cell 1 r²SCAN also started from low sites found there for W, Ta and Ga. In cell 2 r²SCAN also started from low sites found there for Ir, Mg and W. The guest replaces no atom, so a slow reaction with the film could end lower. A charge has values only if r²SCAN leaves no loose electron, hole or spin in the film in at least half of the cells, though the film's own bonds may take up or give a pair of electrons. A level under 0 or over the gap lies in a band. Two of the film's atoms count as bonded up to 0.33 Å over their covalent radii's sum, unless both are Si, Ge, B or P and they share two or more N, O or C neighbours. A bond is listed as broken or made only if their distance also changes by over 0.5 Å, and a metal's contacts with metals, Si or Ge aren't listed.", "stablest_charge_at_mid-gap": {"r²SCAN": "+1", "r²SCAN+rVV10": "+2", "PBEsol": "+2", "HSE06": "+2"}, "its_mean_energy_of_solution_eV": {"from_its_crystal": {"r²SCAN": 2.37, "r²SCAN+rVV10": 2.07, "PBEsol": 1.95}, "from_the_free_atom": {"r²SCAN": -0.17, "r²SCAN+rVV10": -0.73, "PBEsol": -1.15}}, "references'_moments_μB": {"the_free_atom": 3.0}, "mean_charge_levels_over_the_valence_edge_eV": {"r²SCAN": {"+3/+2": 1.72, "+2/+1": 2.29, "+1/−1": 2.85}, "r²SCAN+rVV10": {"+3/+2": 1.7, "+2/+1": 2.3, "+1/−1": 2.82}, "PBEsol": {"+3/+2": 1.55, "+2/+1": 2.05, "+1/−1": 2.52}, "HSE06": {"+3/+2": 2.65, "+2/+1": 3.06, "+1/−1": 3.75}, "DD-PBE0": {"+3/+2": 3.96, "+2/+1": 4.28, "+1/0": 4.98, "0/−1": 5.18}}, "methods_agree_on": {"the_stablest_charge": false, "the_sign_from_its_crystal": true, "the_sign_from_the_free_atom": true}, "by_charge": {"−1": {"mean_from_its_crystal_eV": {"r²SCAN": 3.42, "r²SCAN+rVV10": 3.19, "PBEsol": 3.15}, "mean_from_the_free_atom_eV": {"r²SCAN": 0.88, "r²SCAN+rVV10": 0.4, "PBEsol": 0.05, "HSE06": 1.5, "DD-PBE0": 1.82}, "r²SCAN_lowest_sites": {"cell 1": {"from_its_crystal_eV": 3.49, "charge_correction_in_that_eV": 0.02, "film's_bonds_changed": {"broken": {"Al–O": 4, "Si–O": 1}, "made": {"Al–O": 3, "Si–O": 2}}, "neighbours_Å": "O 2.24, Al 2.65, Al 2.72", "guest's_Bader_charge_e": -0.55, "cell's_moment_μB": 0, "highest_filled_level": {"over_the_film's_valence_edge_eV": 1.41, "share_on_the_guest": 0.49}, "lowest_empty_level": {"over_the_film's_valence_edge_eV": 4.19, "share_on_the_guest": 0.48}}, "cell 2": {"charge_correction_in_that_eV": 0.24, "film's_bonds_changed": {"broken": {"Al–O": 4, "Si–O": 1}, "made": {"Al–O": 5}}, "neighbours_Å": "O 2.18, O 2.39, Si 2.49, Al 2.61", "guest's_Bader_charge_e": 0.14, "cell's_moment_μB": 0, "highest_filled_level": {"over_the_film's_valence_edge_eV": 2.46, "share_on_the_guest": 0.47}}}}, "0": {"mean_from_its_crystal_eV": {"r²SCAN": 2.93, "r²SCAN+rVV10": 2.69, "PBEsol": 2.83}, "mean_from_the_free_atom_eV": {"r²SCAN": 0.39, "r²SCAN+rVV10": -0.1, "PBEsol": -0.27, "HSE06": 0.64, "DD-PBE0": 0.61}, "r²SCAN_lowest_sites": {"cell 1": {"from_its_crystal_eV": 3.36, "film's_bonds_changed": {"made": {"Al–O": 2}}, "neighbours_Å": "O 2.18, O 2.35, Al 2.79", "guest's_Bader_charge_e": 0.09, "cell's_moment_μB": 1.0, "guest's_Hirshfeld_moment_μB": 0.67, "highest_filled_level": {"over_the_film's_valence_edge_eV": 1.99, "share_on_the_guest": 0.5}, "lowest_empty_level": {"over_the_film's_valence_edge_eV": 3.27, "share_on_the_guest": 0.58}}, "cell 2": {"film's_bonds_changed": {"broken": {"Si–O": 1}, "made": {"Al–O": 1, "Si–O": 1}}, "neighbours_Å": "O 2.12, Al 2.96", "guest's_Bader_charge_e": 0.08, "cell's_moment_μB": 1.0, "guest's_Hirshfeld_moment_μB": 0.65, "highest_filled_level": {"over_the_film's_valence_edge_eV": 2.5, "share_on_the_guest": 0.57}, "lowest_empty_level": {"over_the_film's_valence_edge_eV": 3.98, "share_on_the_guest": 0.55}}}}, "+1": {"mean_from_its_crystal_eV": {"r²SCAN": 2.37, "r²SCAN+rVV10": 2.09, "PBEsol": 2.04}, "mean_from_the_free_atom_eV": {"r²SCAN": -0.17, "r²SCAN+rVV10": -0.7, "PBEsol": -1.06, "HSE06": -0.25, "DD-PBE0": -0.4}, "r²SCAN_lowest_sites": {"cell 1": {"from_its_crystal_eV": 2.81, "charge_correction_in_that_eV": 0.27, "film's_bonds_changed": {"broken": {"Al–O": 1}, "made": {"Al–O": 2}}, "guest's_Bader_charge_e": 0.78, "cell's_moment_μB": 0, "highest_filled_level": {"over_the_film's_valence_edge_eV": 1.34, "share_on_the_guest": 0.53}, "lowest_empty_level": {"over_the_film's_valence_edge_eV": 3.31, "share_on_the_guest": 0.51}}, "cell 2": {"charge_correction_in_that_eV": 0.24, "film's_bonds_changed": {"broken": {"Si–O": 1}, "made": {"Al–O": 1, "Si–O": 1}}, "neighbours_Å": "O 2.05, O 2.28, Al 3.03", "guest's_Bader_charge_e": 0.72, "cell's_moment_μB": 0, "highest_filled_level": {"over_the_film's_valence_edge_eV": 1.23, "share_on_the_guest": 0.55}, "lowest_empty_level": {"over_the_film's_valence_edge_eV": 3.64, "share_on_the_guest": 0.47}}}}, "+2": {"mean_from_its_crystal_eV": {"r²SCAN": 2.39, "r²SCAN+rVV10": 2.07, "PBEsol": 1.95}, "mean_from_the_free_atom_eV": {"r²SCAN": -0.15, "r²SCAN+rVV10": -0.73, "PBEsol": -1.15}, "r²SCAN_lowest_sites": {"cell 1": {"from_its_crystal_eV": 2.2, "charge_correction_in_that_eV": 0.56, "film's_bonds_changed": {"broken": {"Al–O": 3}, "made": {"Al–O": 3, "Si–O": 1}}, "neighbours_Å": "O 2.07, O 2.13, O 2.35", "guest's_Bader_charge_e": 1.4, "cell's_moment_μB": 1.0, "guest's_Hirshfeld_moment_μB": 0.64, "highest_filled_level": {"over_the_film's_valence_edge_eV": 1.78, "share_on_the_guest": 0.57}, "lowest_empty_level": {"over_the_film's_valence_edge_eV": 3.38, "share_on_the_guest": 0.56}}, "cell 2": {"charge_correction_in_that_eV": 0.92, "film's_bonds_changed": {"broken": {"Si–O": 1}, "made": {"Si–O": 1}}, "neighbours_Å": "O 2.02, O 2.24", "guest's_Bader_charge_e": 1.39, "cell's_moment_μB": 1.0, "guest's_Hirshfeld_moment_μB": 0.68, "highest_filled_level": {"over_the_film's_valence_edge_eV": 0.53, "share_on_the_guest": 0.6}, "lowest_empty_level": {"over_the_film's_valence_edge_eV": 2.19, "share_on_the_guest": 0.61}, "atoms_within_3.6_Å_of_the_guest_xyz": "O 1.06 -0.44 -1.65; O -0.16 -2.06 0.86; O -0.47 2.72 0.59; O 1.81 -1.03 2.13; O -2.73 1.18 0.48; Si 1.26 -2.44 1.64; O -2.78 -0.10 -1.80; Al 0.32 -0.67 -3.35; Al -1.87 -2.79 1.08; Al 2.70 0.10 -2.32; O 1.43 2.09 2.52"}}}}, "doubts": ["The cells are too small for a higher charge, which may be stabler."], "run_times": ["the guest's starting places, by geometry alone, 2 runs: 8 to 10 s each on 4 vCPUs (AMD EPYC 9755).", "relaxations with a learned potential, and not DFT, 20 runs (113 atoms): 6 to 16 s each on one shared H100.", "relaxations at each charge, in r²SCAN at the searches' cutoff, in our DFT code, 2 runs (113 atoms): 141 to 180 s each on one H100.", "relaxations at each charge, in r²SCAN at the searches' cutoff, in our DFT code, 10 runs (113 atoms): 145 to 1,803 s each on 4 vCPUs (AMD EPYC 9755).", "single points in r²SCAN, then r²SCAN+rVV10, then PBEsol, with the search for lower states, in our DFT code, 12 runs (112 to 113 atoms): 40 to 219 s each on 8 vCPUs (AMD EPYC, AMD EPYC 9755).", "single points in HSE06, then DD-PBE0, with the search for lower states, in our DFT code, 2 runs (112 atoms): 13 to 15 s each on one H200.", "relaxations of the film with the guest taken out, in r²SCAN at the searches' cutoff, in our DFT code, 3 runs (112 atoms): 404 to 972 s each on 4 vCPUs (AMD EPYC 9755).", "single points in r²SCAN, with the search for lower states, in our DFT code, 3 runs (112 atoms): 95 to 226 s each on 8 vCPUs (AMD EPYC 9755).", "single points in HSE06, then DD-PBE0, with the search for lower states, in our DFT code, 10 runs (113 atoms): 15 to 40 s each on one H100.", "the free atom in r²SCAN, in our DFT code (1 atoms): 38 s on 8 vCPUs (AMD EPYC).", "the free atom in r²SCAN+rVV10, in our DFT code (1 atoms): 64 s on 8 vCPUs (AMD EPYC).", "the free atom in PBEsol, in our DFT code (1 atoms): 25 s on 8 vCPUs (AMD EPYC).", "the free atom in HSE06, in our DFT code (1 atoms): 30 s on 8 vCPUs (AMD EPYC).", "the free atom in DD-PBE0, in our DFT code (1 atoms): 38 s on 8 vCPUs (AMD EPYC 9755).", "the guest's own crystal, relaxed in r²SCAN, in our DFT code (2 atoms): 23 s on 8 vCPUs (AMD EPYC).", "the guest's own crystal, relaxed in r²SCAN+rVV10, in our DFT code (2 atoms): 21 s on 8 vCPUs (AMD EPYC).", "the guest's own crystal, relaxed in PBEsol, in our DFT code (2 atoms): 15 s on 8 vCPUs (AMD EPYC)."]}